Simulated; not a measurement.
{"formula": "LaRu3Si7", "space_group": "R-3c", "property": "Mössbauer parameters", "of": {"nucleus": "99Ru"}, "method": {"name": "r²SCAN", "program": "dft", "known_error": "In our tests its isomer shifts missed 11 measured ones by 0.06 mm/s on average, of a range of 1.9."}, "notes": ["The parameters are for atoms at rest. Velocities are for the γ ray of 89.4 keV. The coupling is eQVzz, for the excited level's tabulated quadrupole moment Q of +231 mb (Stone, IAEA, INDC(NDS)-0833, 2021).", "The isomer shift is against Ru metal, from the density at the nucleus by a straight line that is fitted to the measured shifts of 11 sites. Four of those are complex ions, which we calculated in salts of our own choice. We haven't compared this nucleus's calculated couplings with measured ones.", "Where the asymmetry is near 1, the signs and Vzz's axis say little."], "values": {"sites": {"Ru": {"isomer_shift_mm_per_s": -0.21, "quadrupole_coupling_mm_per_s": 0.23, "Vzz_1e21_V_per_m2": 2.93, "asymmetry": 0.99}}}, "structure": {"cell": {"a": 7.675, "c": 20.108}, "sites": [["La", "6b", 0, 0, 0], ["Ru", "18e", 0.33, 0, 0.25], ["Si", "6a", 0, 0, 0.25], ["Si", "36f", 0.0056, 0.1954, 0.1404]], "relaxed_in": "r²SCAN", "starting_structure": "a calculated one from the Alexandria database"}, "ground_state": {"method": "r²SCAN", "program": "dft", "energy_above_hull_meV_per_atom": 132, "magnetic_order": "none"}, "notes_on_the_results": {"notes": ["At Ru the asymmetry is so near 1 that the quadrupole coupling and Vzz have no sign.", "By Löwdin's projections, Ru's d orbitals hold 7.57 electrons, and dxy + dx²−y² − (dxz + dyz)/2 − dz² is +0.13, with z along the axis of Vzz. These counts move charge from anions to cations, so they compare only between sites with like neighbours, and to about 0.03 electron. A positive imbalance makes Vzz more positive, but uneven p orbitals, which aren't counted, often outweigh it."]}, "run_times": {"this_property": ["r²SCAN single point with electric field gradients, 2 runs (22 atoms): 15 s (320 k-points) and 24 s (700 k-points) on 16 vCPUs (Intel Xeon).", "r²SCAN single point (22 atoms, 320 k-points): 8 s on 16 vCPUs (AMD EPYC).", "Together these used 13 vCPU-minutes."]}}